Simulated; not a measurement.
{"formula": "MgCdS2", "space_group": "Cm", "property": "phonon spectrum", "method": {"name": "harmonic phonons by finite displacements in r²SCAN", "program": "The DFT code for the forces and phonopy 4.13 for the dynamical matrices, with our own scripts for the force constants, their interpolation and the sums", "known_error": "In our tests of r²SCAN on insulators without moments, the highest optical frequency at Γ, without any longitudinal shift, was typically 1.3% from the measured one (91 crystals) and the entropy at 298 K 1.2% (62), with nine in ten within about 6 and 4%, but one soft polar mode was 30% too low. Those tests had phonopy's usual interpolation, and not this one, which hasn't been tested against measurement. It's least sure for the softest sound waves, which it can make too stiff or too soft, and so for the displacements, above all in layers, chains or molecules."}, "notes": ["The force constants are from frozen waves at 6 distinct wavevectors, on a superlattice that is at least 8 Å across.", "The LO–TO splitting is from Born charges and ε∞ found by perturbation theory with r²SCAN.", "The optical frequencies at Γ are without the shift of the longitudinal modes.", "On a superlattice under 10 Å across the displacements may be off by 5% or more, since it has few of the long waves on which they rest.", "The sums over the modes are given whether or not the crystal survives to each temperature, and leave out anharmonicity and thermal expansion.", "An instability between the calculated wavevectors could be missed, as could a weak one to a uniform strain.", "The Debye temperature is that of a Debye spectrum with the same mean frequency, and can lie far from the usual one, which rests on the sound waves.", "Wavevectors q are in the reciprocal axes of the conventional cell.", "The remaining notes are on the crystal's structure and ground state.", "The gap in r²SCAN is typically 20 to 30% too narrow, by our tests."], "structure": {"cell": {"a": 13.527, "b": 4.083, "c": 7.053, "beta": 100.11}, "sites": [["Mg", "2a", 0, 0, 0], ["Mg", "2a", 0.2528, 0, 0.754], ["Cd", "2a", 0.5027, 0, 0.5044], ["Cd", "2a", 0.7496, 0, 0.2451], ["S", "2a", 0.0692, 0, 0.7013], ["S", "2a", 0.3116, 0, 0.4454], ["S", "2a", 0.5583, 0, 0.178], ["S", "2a", 0.816, 0, 0.9287]], "relaxed_in": "r²SCAN", "starting_structure": "a calculated one from the Alexandria database"}, "values": {"has_imaginary_modes": false, "highest_frequency_cm-1": 394, "optical_frequencies_at_gamma_cm-1": [47, 53, 80, 89, 98, 108, 174, 196, 232, 246, 253, 253, 273, 273, 294, 331, 332, 335, 340, 342, 347], "highest_longitudinal_frequency_at_gamma_cm-1": 394, "frequencies_at_zone_boundary_cm-1": {"q = (1, 0, 0)": [38, 40, 41, 42, 57, 73, 76, 97, 141, 145, 201, 219, 243, 256, 266, 269, 287, 289, 331, 332, 336, 340, 370, 374], "q = (1, 0, 1/2)": [41, 49, 59, 63, 76, 82, 89, 102, 144, 153, 189, 205, 243, 255, 262, 268, 283, 285, 332, 339, 344, 354, 362, 372], "q = (0, 0, 1/2)": [43, 45, 49, 61, 79, 87, 91, 101, 120, 150, 194, 224, 245, 254, 263, 274, 281, 287, 331, 332, 339, 344, 357, 390], "q = (1/2, 1/2, 1/2)": [50, 51, 57, 69, 75, 83, 122, 131, 175, 202, 226, 242, 258, 267, 279, 282, 289, 293, 327, 329, 330, 334, 341, 347], "q = (1/2, 1/2, 0)": [54, 62, 70, 79, 89, 98, 130, 135, 170, 202, 222, 237, 258, 266, 274, 279, 288, 291, 325, 331, 335, 338, 340, 348]}, "dispersion_cm-1": {"(ζ, 0, 0)": {"ζ = 0": [0, 0, 0, 47, 53, 80, 89, 98, 110, 174, 197, 232, 246, 253, 263, 273, 288, 295, 331, 332, 335, 340, 343, 394], "ζ = 1/4*": [12, 13, 34, 47, 53, 79, 85, 98, 108, 174, 199, 228, 245, 254, 263, 273, 288, 293, 331, 332, 335, 340, 346, 392], "ζ = 1/2*": [24, 25, 45, 50, 60, 76, 77, 98, 108, 172, 201, 221, 244, 255, 263, 273, 288, 291, 331, 332, 336, 340, 353, 388], "ζ = 3/4*": [33, 34, 43, 47, 61, 74, 76, 98, 121, 162, 201, 219, 243, 255, 264, 271, 287, 290, 331, 332, 336, 340, 362, 381], "ζ = 1": [38, 40, 41, 42, 57, 73, 76, 97, 141, 145, 201, 219, 243, 256, 266, 269, 287, 289, 331, 332, 336, 340, 370, 374]}, "(0, ζ, 0)": {"ζ = 0": [0, 0, 0, 47, 53, 81, 89, 98, 108, 174, 196, 231, 253, 253, 271, 273, 273, 294, 331, 335, 335, 342, 347, 388], "ζ = 1/4*": [36, 55, 63, 70, 76, 89, 109, 140, 145, 182, 204, 231, 255, 267, 271, 273, 282, 285, 325, 326, 337, 338, 345, 374], "ζ = 1/2*": [53, 60, 68, 78, 92, 101, 127, 135, 170, 203, 222, 236, 257, 270, 272, 276, 289, 292, 325, 332, 334, 337, 342, 346], "ζ = 3/4*": [48, 53, 61, 68, 75, 85, 123, 130, 159, 170, 202, 218, 260, 263, 267, 275, 280, 286, 324, 330, 339, 340, 358, 363], "ζ = 1": [38, 40, 41, 42, 57, 73, 76, 97, 141, 145, 201, 219, 243, 256, 266, 269, 287, 289, 331, 332, 336, 340, 370, 374]}, "(0, 0, ζ)": {"ζ = 0": [0, 0, 0, 47, 53, 80, 89, 98, 108, 179, 196, 234, 246, 253, 256, 273, 281, 295, 332, 334, 340, 342, 347, 391], "ζ = 1/8*": [14, 15, 30, 48, 59, 80, 86, 99, 110, 175, 196, 233, 245, 253, 257, 273, 282, 293, 332, 334, 340, 342, 348, 391], "ζ = 1/4*": [28, 28, 49, 56, 68, 80, 83, 100, 114, 167, 196, 229, 245, 253, 260, 274, 282, 289, 332, 333, 339, 343, 351, 390], "ζ = 3/8*": [39, 39, 50, 65, 80, 80, 87, 101, 118, 156, 195, 226, 245, 254, 262, 274, 282, 287, 331, 332, 339, 344, 355, 390], "ζ = 1/2": [43, 45, 49, 61, 79, 87, 91, 101, 120, 150, 194, 224, 245, 254, 263, 274, 281, 287, 331, 332, 339, 344, 357, 390]}}, "density_of_states": {"bin_width_cm-1": 20, "percent_of_modes": [0, 2, 9, 9, 6, 4, 4, 2, 3, 3, 4, 4, 6, 11, 8, 0, 14, 8, 2, 1]}, "mean_frequency_cm-1": 211, "mean_frequency_by_element_cm-1": {"Mg": 259, "Cd": 99, "S": 243}, "debye_temperature_of_the_mean_frequency_K": 404, "widest_gap_cm-1": 27, "branch_groups": [{"branches": 18, "range_cm-1": [0, 295], "kinetic_energy_percent": {"S": 52, "Cd": 33, "Mg": 15}}, {"branches": 6, "range_cm-1": [322, 394], "kinetic_energy_percent": {"Mg": 56, "S": 44}}], "zero_point_energy_meV_per_atom": 39.2, "vibrational_free_energy_meV_per_atom": {"50 K": 38, "100 K": 35, "200 K": 17, "298 K": -10, "600 K": -134, "1000 K": -358}, "vibrational_entropy_J_per_K_mol_atoms": {"50 K": 4.1, "100 K": 10.6, "200 K": 22.2, "298 K": 30.7, "600 K": 47.2, "1000 K": 59.7}, "isochoric_heat_capacity_J_per_K_mol_atoms": {"50 K": 6.4, "100 K": 12.9, "200 K": 20.1, "298 K": 22.5, "600 K": 24.3, "1000 K": 24.7}, "isochoric_specific_heat_at_298_K_J_per_g_K": 0.448, "mean_on_site_force_constant_N_per_m": {"Mg": 111, "Cd": 97, "S": 126}, "rms_displacement_along_one_axis_at_298_K_Å": {"Mg": 0.118, "Cd": 0.129, "S": 0.113}, "rms_displacement_along_one_axis_at_0_K_Å": {"Mg": 0.06, "Cd": 0.046, "S": 0.054}, "rms_displacement_by_axis_at_298_K_Å": {"Mg": {"a": 0.116, "b": 0.117, "c": 0.12}, "Cd": {"a": 0.129, "b": 0.127, "c": 0.129}, "S": {"a": 0.112, "b": 0.113, "c": 0.114}}}, "ground_state": {"method": "r²SCAN", "program": "dft", "energy_above_hull_meV_per_atom": 17, "magnetic_order": "none"}, "notes_on_the_results": {"notes": ["For the interpolation, each force constant, apart from the dipoles' part, which is summed by Ewald's method, is shared among its pair's periodic images, with weights that fall as the seventh power of their distance, and the shares are then adjusted to meet Born and Huang's conditions of rotational invariance and zero stress. That leaves the modes at the superlattice's own wavevectors as they were calculated.", "The zone's boundary is listed only where a wave doubles the cell. The softest mode there has 80% of its kinetic energy on Cd and 19% on S, and moves the atoms mostly along b. Cd moves furthest.", "The dispersion's lines are in the reciprocal axes of the conventional cell, and run from Γ up to the wave that doubles the primitive cell. A point with * is interpolated, which is least sure for the lowest branches, and can make a real mode imaginary, or an imaginary one real. At ζ = 0 the longitudinal modes have their shift for that direction. On a superlattice under 10 Å across, a low mode with * can be off by half or more, as one was in our test of HfVGe."]}, "run_times": {"this_property": ["r²SCAN single point, 131 runs: from 15 s (8 atoms, 80 k-points) to 45 s (16 atoms, 40 k-points) on 4 vCPUs (AMD EPYC), summing to 67 min.", "r²SCAN DFPT permittivity and Born charges with their ground state (8 atoms, 80 k-points, further k-points of its own for the field's response): 27 s on 16 vCPUs (AMD EPYC).", "phonopy, phonon spectrum and thermal properties from given force constants (8 atoms): 3 s on 4 vCPUs (Intel Xeon).", "phonopy, phonon spectrum and thermal properties from given force constants (8 atoms): 14 s on 1 vCPU (Intel Xeon).", "phonopy, phonon density of states from given force constants (8 atoms): 6 s on 1 vCPU (Intel Xeon).", "phonopy, phonon dispersion from given force constants (8 atoms): 1 s on 1 vCPU (Intel Xeon).", "Together these used 4.6 vCPU-hours."]}}